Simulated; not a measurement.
{"step": "ZrCpCl3* + AlI2* → ZrCpCl2* + AlClI2*", "abbreviations": {"Cp": "cyclopentadienyl, C5H5"}, "face": "D0₂₃-ZrAl₃(110)", "about": "Part of a network of reactions for the thermal atomic layer deposition of ZrAl3 on itself. The slab was cut from the crystal at rev-vdW-DF2's lattice (a = 4.007, c = 17.296 Å), and is 8.6 Å thick, with its lowest 57% of atoms held and Al outermost. In rev-vdW-DF2 it had the lowest surface energy of 26 endings of 5 low-index faces that aren't polar, each in its smallest cell, at chemical potentials midway between those of the film's equilibria with its two neighbouring solids. In rev-vdW-DF2's tests of this slab with Cl, CO and an adatom, a finer k-mesh than the energies' moved an energy of adsorption by up to 0.03 eV (1.9%), a wider cell (where the site was the same) by 0.01 eV (0.7%), and more held layers by 0.05 eV (3.6%), where the percentages are of those energies' mean size. The film is taken to be this form of the crystal, though it may grow in another, or be amorphous.", "method": "Plane-wave PAW DFT in our DFT code. rev-vdW-DF2 made the structures and vibrations, from starts that learned potentials proposed, and r²SCAN+rVV10, optB88-vdW and RPBE are single points on those structures. optB88-vdW is close kin to rev-vdW-DF2, so their agreement shows little, and RPBE has no dispersion, so it binds large fragments too weakly. A star marks what is adsorbed. Each fragment is alone in its cell on a clean face, where a film that grows is crowded and rough. Energies are electronic, with no zero-point energy unless they say so. The slab is Al110Zr30, with its lowest 80 atoms held, in a cell of 2.45 nm² by 27.5 Å, with a dipole correction. Its k-mesh is 2×2 shifted for structures and 2×2 shifted for energies, which are extrapolated from a Gaussian smearing of 0.2 eV. Each energy had a search for lower electronic states. rev-vdW-DF2's also tested for a magnet, and the other methods have spin only where it found one. Wavenumbers are with the slab held still, so by the reduced mass the stretch of a bond to one of its atoms is too low, by up to about half where that atom is much the lighter. Reactants and products are each at their lowest found, and apart, from runs that aren't among those timed here. For a metal complex that any cycle doses, a whole silane, H2, O2, O3 and N2O, that is only among the forms in which it lands from the gas. Atoms count as bonded within 1.22 times the sum of their covalent radii plus 0.1 Å, and hollows of different stacking aren't told apart.", "search": "The learned potential PET-MAD began 18 scans and 40 guesses with the bonds half made, and refined the lowest, which it also tried at 24 other places. Another learned potential climbed from 32 copies of the lowest tops. DFT tried 3 of the lowest paths, and a lower one may exist. Moves between sites and conformers are taken to be faster than the step. One calculator jumped between all these structures, which is the likely cause of any warning on its trajectory's energy.", "known_errors": ["Against 15 barriers of small molecules on Ru, Rh, Ir and NiAl, derived from measurements (three are those of functionals that match molecular beams, one of them RPBE), the mean absolute error was 0.41 eV (46% of the mean size) in rev-vdW-DF2, 0.50 (55%) in r²SCAN+rVV10, 0.35 (39%) in optB88-vdW and 0.16 (18%) in RPBE. On average rev-vdW-DF2 put the 7 from the gas 0.56 eV (77%) too low, the 5 splittings on the surface 0.29 eV (31%) too low and the 3 recombinations 0.28 eV (22%) too high. In rev-vdW-DF2, 29 differences between them of over 0.2 eV (0.87 on average) were 58% off, and 86% had the right sign. So rev-vdW-DF2 missed our pass mark (0.2 eV and 25%, with differences under 50% off and 85% right in sign). RPBE met it. Trends between faces are barely tested. No measured case had a halogen, a precursor or a large ligand, or was on Mo or a silicide.", "In all 26 whole reactions that were checked against tabulated enthalpies (of metal halides, carbonyls and RuO₄), all four methods put the way from the gaseous precursor to the film too far uphill, by a mean 1.6 to 1.9 eV a molecule (47% to 57% of the mean size). Their spread doesn't show this error, and how it's shared among the steps is unknown.", "A random 162 steps were searched again on PET-MAD alone, about three times as hard and from another seed. In rev-vdW-DF2 its top was over 0.1 eV lower (about 14% of a typical barrier) in 24, and that much higher in 11. Only 10 of the lower ones were converged saddles that lead to the products, and those were at most 0.5 eV lower.", "As a test of the program alone, VASP made r²SCAN+rVV10 single points on the same structures for 1099 steps of smaller fragments without spin. Its barriers differed from our DFT code's by a mean 0.004 eV (0.6% of their mean size), and by at most 0.03."], "outcome": "The top is a saddle that was converged on DFT's forces, with a negative curvature along its mode. DFT relaxations from its two sides gave the structures before and after it. Those could stop at 0.05 eV/Å, so either may be a shelf and no true minimum.", "top_above_the_reactants_eV": {"rev-vdW-DF2": 0.24, "r²SCAN+rVV10": 0.26, "optB88-vdW": 0.23, "RPBE": 0.46, "range": "0.23 eV, 77% of their mean size (0.03 eV without RPBE)"}, "reaction_energy_eV": {"rev-vdW-DF2": -0.43, "r²SCAN+rVV10": -0.46, "optB88-vdW": -0.4, "RPBE": -0.48, "range": "0.08 eV, 18% of their mean size (0.06 eV without RPBE)", "signs": "agree"}, "rates": {"about": "By transition-state theory, at kT/h over the highest in free energy of the top and the two sides, with no tunnelling, diffusion or count of equivalent paths. Where two fragments meet, a constant is per site, and is to be multiplied by both coverages. The adsorbate's atoms vibrate harmonically on a rigid slab, with imaginary modes and those under 50 cm⁻¹ raised to that, which understates the entropy of what is loosely bound.", "°C": [200, 300, 400], "forward": {"rev-vdW-DF2_zero_point_change_to_the_top_eV": -0.01, "rev-vdW-DF2_prefactor_over_the_top_at_300_°C_per_s": "1.4e+12", "log10_rate_constant_per_s": {"rev-vdW-DF2": [9.7, 10.1, 10.4], "r²SCAN+rVV10": [9.4, 9.9, 10.2], "optB88-vdW": [9.7, 10.2, 10.5], "RPBE": [7.3, 8.1, 8.7], "range": [2.4, 2.1, 1.8], "range_without_RPBE": [0.3, 0.3, 0.3]}}, "backward": {"rev-vdW-DF2_zero_point_change_to_the_top_eV": 0.0, "rev-vdW-DF2_prefactor_over_the_top_at_300_°C_per_s": "1.6e+12", "log10_rate_constant_per_s": {"rev-vdW-DF2": [5.1, 6.4, 7.3], "r²SCAN+rVV10": [4.5, 5.9, 6.8], "optB88-vdW": [5.5, 6.7, 7.5], "RPBE": [2.2, 3.9, 5.1], "range": [3.3, 2.8, 2.4], "range_without_RPBE": [1.0, 0.8, 0.7]}}}, "in_rev-vdW-DF2": {"apart": {"ZrCpCl3*": "Zr to 4 Al and 1 Zr; Cl to 1 Al (×3)", "AlI2*": "Al to 4 Al and 1 Zr; I to 1 Al (×2)", "AlClI2*": "Al to 4 Al and 1 Zr; Cl to 1 Al; I to 1 Al (×2)", "ZrCpCl2*": "Zr to 5 Al; Cl to 1 Al (×2)"}, "along_the_path": {"before": {"eV_against_the_top_on_the_structures_mesh": -0.05, "parting_Zr1–Cl14_Å": 2.67, "forming_Cl14–Al15_Å": 3.51, "bonded": "Zr to 4 Al and 1 Zr; Cl to 1 Al (×3); Al to 3 Al and 1 Zr; I to 1 Al"}, "top": {"eV_against_the_top_on_the_structures_mesh": 0.0, "parting_Zr1–Cl14_Å": 2.87, "forming_Cl14–Al15_Å": 2.65, "bonded": "Zr to 4 Al and 1 Zr; Cl to 1 Al (×3); Al to 4 Al and 1 Zr; I to 1 Al"}, "after": {"eV_against_the_top_on_the_structures_mesh": -0.1, "parting_Zr1–Cl14_Å": 3.86, "forming_Cl14–Al15_Å": 2.28, "bonded": "Zr to 4 Al and 1 Zr; Cl to 1 Al (×3); Al to 4 Al and 1 Zr; I to 1 Al (×2)"}}, "at_the_top": {"bonds_to_the_slab_Å": {"Zr1–Al(s)": [3.18, 3.23, 3.31, 3.34], "Zr1–Zr(s)": [3.32], "Cl12–Al(s)": [2.4], "Cl13–Al(s)": [2.34], "Cl14–Al(s)": [2.38], "Al15–Zr(s)": [2.75], "Al15–Al(s)": [2.9, 2.95, 3.01, 3.08], "I16–Al(s)": [2.84]}, "own_bonds_Å": {"Zr1–C2": 2.6, "Zr1–C4": 2.57, "C2–C4": 1.42, "Zr1–C6": 2.49, "C4–C6": 1.43, "Zr1–C8": 2.52, "C6–C8": 1.43, "Zr1–C10": 2.56, "C2–C10": 1.42, "C8–C10": 1.41, "Zr1–Cl12": 2.59, "Zr1–Cl13": 2.61, "Zr1–Cl14": 2.87, "Cl14–Al15": 2.65, "Al15–I16": 2.75, "Al15–I17": 2.62}, "bader_charge_e": -1.67, "bader_charges_e": {"Zr1": 1.65, "C2": -0.11, "C4": -0.19, "C6": -0.18, "C8": -0.13, "C10": -0.13, "Cl12": -0.77, "Cl13": -0.79, "Cl14": -0.84, "Al15": 0.9, "I16": -0.7, "I17": -0.68}, "work_function_eV": {"clean": 4.21, "with_it": 4.16}, "d_band_centre_of_the_bonded_atoms_when_clean_eV": 1.24, "largest_move_of_a_slab_atom_Å": 0.13, "wavenumbers_cm-1": "12i 22 28 43 46 51 60 66 76 79 91 95 115 131 141 162 175 188 204 220 225 241 247 260 286 296 302 586 587 789 801 809 827 829 884 903 1000 1010 1053 1058 1122 1247 1353 1364 1420 1430 3096 3126 3133 3154 3161", "structure_Å": "Zr1 0.00 0.00 1.86; C2 -0.46 -2.08 3.36; H3 -1.39 -2.63 3.25; C4 0.73 -2.35 2.63; H5 0.90 -3.21 1.99; C6 1.71 -1.39 3.03; H7 2.74 -1.34 2.67; C8 1.13 -0.57 4.04; H9 1.62 0.24 4.57; C10 -0.21 -0.99 4.22; H11 -0.94 -0.53 4.90; Cl12 -0.81 2.40 2.40; Cl13 -2.57 -0.36 2.07; Cl14 2.30 1.65 2.38; Al15 2.26 4.06 1.29; I16 4.68 4.47 2.55; I17 1.00 5.83 2.77; Zr(s) -0.02 0.34 -1.43; Al(s) -0.27 2.79 0.09; Al(s) 2.29 1.33 0.01; Al(s) 0.00 -2.33 -0.29; Al(s) -2.48 -0.82 -0.22; Zr(s) 2.08 3.84 -1.45; Al(s) 2.00 6.56 -0.27; Al(s) 4.54 5.04 -0.23"}}, "notes": ["Whatever has over nine atoms other than H is in a wider cell than the rest. Each energy is taken against its own cell's clean slab."], "run_times": ["a search for a fragment's poses with the learned potential PET-MAD (154 atoms): 2,607 s on 16 vCPUs (Intel Xeon).", "a search for a step's saddles with the learned potential PET-MAD (157 atoms): 2,394 s on 16 vCPUs (AMD EPYC).", "rev-vdW-DF2 search for a saddle and its ends in our DFT code, with the learned potential PET-MAD choosing the steps (157 atoms): 3,982 s on 16 vCPUs (Intel Xeon).", "rev-vdW-DF2 relaxation of a slab in our DFT code (140 atoms): 65 s on 16 vCPUs (AMD EPYC).", "rev-vdW-DF2 single point on a slab in our DFT code, with a search for lower electronic states, 3 runs (140 to 157 atoms): 54 to 495 s each on 16 vCPUs (AMD EPYC, Intel Xeon).", "r²SCAN+rVV10 single point on a slab in our DFT code, with a search for lower electronic states, 2 runs (140 to 157 atoms): 318 to 405 s each on 16 vCPUs (Intel Xeon).", "optB88-vdW single point on a slab in our DFT code, with a search for lower electronic states, 2 runs (140 to 157 atoms): 87 to 185 s each on 16 vCPUs (Intel Xeon).", "RPBE single point on a slab in our DFT code, with a search for lower electronic states, 2 runs (140 to 157 atoms): 33 to 68 s each on 16 vCPUs (AMD EPYC).", "searches for saddles and their ends with a learned potential, and not DFT (157 atoms): 12 s on one shared H100.", "rev-vdW-DF2 force constants of an adsorbate by finite differences in our DFT code, 3 runs (157 atoms): 1,072 to 2,826 s each on 16 vCPUs (Intel Xeon)."]}